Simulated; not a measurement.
{"formula": "Sr2GaNbO6", "space_group": "I4/m", "property": "surface energy and band edges", "of": {"face": "(0 0 1)", "terminations": ["Sr2O2, with GaNbO4 at 1.98 Å beneath it as cut", "GaNbO4, with Sr2O2 at 1.98 Å beneath it as cut"]}, "method": {"name": "r²SCAN on a slab, with HSE06 for the band edges that are marked so", "program": "dft", "known_error": "In our tests on ten faces, ionisation energies were on average 0.4 eV off in HSE06 and 0.8 in r²SCAN, and up to 1.1 and 1.7 too low (MgO), and seven faces' affinities 0.3 and 0.4 eV off on average, and up to 0.9 and 1.2; the surface energy is untested."}, "notes": ["The band edges are the crystal's own, and leave out the face's states in the gap, which either side may hold.", "The cut breaks 25.9 Sr–O (2.64 to 2.95 Å), 3.2 Ga–O (1.98 Å) and 3.2 Nb–O (1.98 Å) bonds per nm², for the two new faces together.", "The slab's two sides differ, so its energy and stress are their means, and any pair of numbers is in the order of the terminations.", "The slab is bare and stoichiometric. A learned potential (PET-OMat) chose its cut and starting positions, from which r²SCAN relaxed it, with its middle held. A reconstruction may have been missed.", "The remaining notes are on the crystal's structure and ground state.", "In a wide-gap oxide of Ti, V, Nb, Ta, Mo or W, the gap in r²SCAN is typically 0 to 15% below the measured edge of absorption, by our tests."], "structure": {"cell": {"a": 5.562, "c": 7.929}, "sites": [["Sr", "4d", 0, 0.5, 0.25], ["Ga", "2a", 0, 0, 0], ["Nb", "2b", 0, 0, 0.5], ["O", "4e", 0, 0, 0.2501], ["O", "8h", 0.2218, 0.2779, 0]], "relaxed_in": "r²SCAN", "starting_structure": "a calculated one from the Materials Cloud three-dimensional crystals database, as copied in the data set Massive Atomic Diversity", "slab": {"atoms": 50, "thickness_A": 19.8, "surface_cell": {"a": 5.56, "b": 5.56, "gamma": 90.0}}}, "values": {"mean_surface_energy_J_per_m2": 1.28, "ionisation_energy_eV": [4.27, 6.46], "electron_affinity_eV": [0.37, 2.56], "ionisation_energy_hse06_eV": [4.95, 7.11], "electron_affinity_hse06_eV": [-0.01, 2.15], "filled_surface_states_above_valence_top_eV": 0.82, "mean_tensile_surface_stress_averaged_over_directions_N_per_m": 2.4, "outer_atoms_move_out_from_slab_middle_A": [{"O": 0.02, "Sr": -0.16}, {"Ga": -0.08, "Nb": -0.09, "O": 0.0}]}, "ground_state": {"method": "r²SCAN", "program": "dft", "energy_above_hull_meV_per_atom": 0, "magnetic_order": "none"}, "run_times": {"this_property": ["The learned potential PET-OMat, first guess at the structure, which DFT may not use (10 atoms): 14 s on 4 vCPUs (AMD EPYC).", "The learned potential PET-OMat, screening and relaxations of candidate slabs, 4 runs (at most 128 atoms): from 52 s (1 face) to 9.7 min (12 faces) on 16 vCPUs, summing to 14 min.", "r²SCAN relaxation in a fixed cell, 8 runs (cell with vacuum): from 12 s (30 atoms, 9 k-points, 5 steps) to 74 s (100 atoms, 6 k-points, 9 steps) on 16 vCPUs (AMD EPYC), summing to 4.1 min.", "r²SCAN single point, 10 runs: from 10 s (20 atoms, 72 k-points) to 63 s (100 atoms, 12 k-points, cell with vacuum) on 16 vCPUs (AMD EPYC), summing to 3.9 min.", "r²SCAN single point, 6 runs: from 10 s (10 atoms, 108 k-points) to 33 s (40 atoms, 6 k-points, cell with vacuum) on 4 vCPUs (AMD EPYC), summing to 2.1 min.", "r²SCAN single point with band energies, 4 runs (cell with vacuum): from 33 s (50 atoms, 16 k-points, bands at 20 k-points) to 97 s (100 atoms, 12 k-points, bands at 22 k-points) on 16 vCPUs (AMD EPYC), summing to 4.0 min.", "r²SCAN single point with band energies (10 atoms, 4×4×4 k-mesh, bands at 1 k-point): 6 s on 4 vCPUs (AMD EPYC).", "HSE06 single point with band energies (10 atoms, 4×4×4 k-mesh, bands at 4 k-points): 14 s on 16 vCPUs (AMD EPYC).", "HSE06 single point, 4 runs (cell with vacuum): from 2.3 min (30 atoms, 9 k-points) to 39 min (60 atoms, 6 k-points) on 16 vCPUs (AMD EPYC), summing to 52 min.", "Together these used 21 vCPU-hours.", "These runs were for 4 cuts of its faces together."]}}